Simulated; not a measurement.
{"material": "Yb₃Si₅ on Ga₂AsSb(110)", "family": "semiconductors under one contact", "design": {"semiconductor": "Ga2AsSb", "face": "(110)", "contact": "Yb3Si5"}, "name": "Yb₃Si₅ on Ga₂AsSb(110)", "semiconductor": "Ga2AsSb", "semiconductor_face": "(110)", "contact": "Yb3Si5", "contact_structure": "AlB₂ type with ordered vacancies", "contact_space_group": "P-62m", "spin": "none, so any magnetic order is left out", "terminating_element": null, "segregated_element": null, "method": "Periodic cells of alternating semiconductor and contact, each with two interfaces and its own orientation of the contact, which takes the strain. The learned potential PET-MAD chose each cell's endings and arrangement. Our DFT code then relaxed all but the semiconductor's middle in r²SCAN (PAW, 480 eV). A barrier joins r²SCAN's Fermi level to the bulk's HSE06 band edges through the electrostatic potential in that middle, with spin–orbit coupling in the valence edge. It and the interface energy are means of the cell's two interfaces. The interface energy is against the bulk semiconductor and the strained contact, whose strain energy is r²SCAN's, at the chemical potentials given, which are in the middle of any range that is left free, and against the pure element for any added atoms. What any stress in that crystal adds to their difference is taken out. The comparison with measurements doesn't test that strain energy. The interface energy with no reservoir has each cell at the potentials that favour it least, of those that the two crystals allow with the difference between the two mixed elements held as given. A relaxation has settled once its forces are under 0.12 eV/Å and the next step promises under 0.03 eV, or once they are under 0.35 eV/Å and two steps have gained under 0.03 eV.", "check_against_measurements": {"summary": "The calculated electron barriers were compared with 84 published values, for cleanly laid metals and a few silicides on 16 semiconductors, and their difference between two semiconductors under one contact was 0.42 eV off (root mean square), or 0.38 eV without two partly finished cases. Diamond, SiC, GaN and ZnO were then set aside, as their barriers had been 0.6 to 1.2 eV off in separate checks of changing the contact, and on the other eleven it was 0.30 eV off, against 0.58 eV for predicting none, with barriers that were 0.16 eV too low on average, and nearly 0.4 eV on ZnS, ZnTe and CdTe. The difference between two contacts on one III–V crystal was worse than predicting none, and so was that between two nitrides or other such compounds on Si or Ge. On Ge, counting a later comparison, six of the seven contacts that were calculated under 0.35 eV measure 0.49 to 0.60. The ordered alloys, InAs, GaSb, AlSb, AlP, BP, BAs, BeTe, CdSe, the polar faces of CdS, compound contacts on any of these but Si and Ge, hole barriers, interface energies and the effect of changing the face are unchecked.", "properties": {"electron barrier": {"bar": "missed, with an error in a change of 0.42 eV, against a bar of 0.40 and 1.50 for predicting no change, once two partly finished cases are counted", "least_change_taken_as_resolved": "0.45 eV"}}, "failed": {"a barrier's change between two contacts on one III–V crystal": "an error in a change of 0.22 eV, against a bar of 0.40 and 0.17 for predicting no change", "a barrier's change between two nitrides or other such compounds on Si or Ge": "an error in a change of 0.36 eV, against a bar of 0.40 and 0.26 for predicting no change"}}, "notes": ["arsenic's chemical potential is against its layers as r²SCAN relaxed them, which lie much further apart than in grey arsenic", "every interface is clean and at 0 K; the search lets the outer 3 to 4 Å of each crystal mix, which for a reactive metal can take up most or all of the contact, as that may be only 11 Å thick", "the search is short and can miss the lowest arrangement, and the barriers have no image lowering or band bending", "the k-mesh is shifted to leave out the zone's centre, so states at a band's very edge aren't sampled; a negative barrier means that the Fermi level lies in the band, and its size is rough", "VASP supplied the band edges' small steps from the k-mesh to the true extrema, and the spin–orbit shift", "the two mixed elements' chemical potentials differ as the energies of formation of GaAs and GaSb do, or as nearly as the contact allows", "Ga₂AsSb is an ordered crystal, which stands for the alloy with equal parts", "a parent compound's calculated gap is 0.2 to 0.4 eV too narrow, so this crystal's is probably narrower than the real alloy's"], "caution": "Some of these results are doubtful; see the notes after them.", "electron_barrier_eV": 0.04, "hole_barrier_eV": 0.37, "hse06_band_gap_eV": 0.41, "interface_energy_J_per_m2": 0.04, "interface_energy_with_no_reservoir_J_per_m2": 0.67, "values_are": "means over the cells", "cells_without_a_result": 0, "barrier_standard_error_eV": 0.14, "barrier_standard_error_is": "from the 0.14 eV by which such a contact's cells usually scatter", "chemical_potentials_against_the_elements_eV": {"Ga": -0.2, "As": -0.63, "Sb": -0.2, "Yb": -0.79, "Si": -0.47}, "cells": [{"contact_face": "(11-20)", "contact_strains_percent": [2.4, 1.4], "area_angstrom2": 98.6, "formula": "As24Ga49Sb28Si40Yb33", "electron_barrier_eV": 0.04, "hole_barrier_eV": 0.37, "interface_energy_J_per_m2": 0.04, "rough_electron_barriers_at_the_semiconductors_upper_and_lower_faces_from_the_field_in_its_middle_eV": [0.13, -0.04], "k_mesh": [4, 2, 1], "largest_force_eV_per_angstrom": 0.275, "relaxation_settled": false, "thickest_mixed_layer_angstrom": 2.9, "contact_atoms": 73, "contact_atoms_over_3.6_angstrom_from_the_semiconductors": 54, "structure_from_the_learned_potential": {"lattice_angstrom": [[8.351, 0.0, 0.0], [0.0, 11.811, 0.0], [-0.029, 3.746, 43.445]], "species": ["Si", "Si", "Si", "Si", "Si", "Si", "Si", "Si", "Si", "Si", "Sb", "Yb", "Yb", "Yb", "Yb", "Yb", "Yb", "Sb", "Sb", "Sb", "Ga", "Yb", "As", "As", "As", "Ga", "Ga", "Ga", "As", "Ga", "Ga", "Ga", "Ga", "Ga", "Sb", "Sb", "Sb", "Sb", "As", "Ga", "As", "Ga", "As", "Ga", "As", "Ga", "Ga", "Sb", "Ga", "Sb", "Ga", "Sb", "Ga", "Sb", "As", "Ga", "As", "Ga", "As", "Ga", "As", "Ga", "Ga", "Sb", "Ga", "Sb", "Ga", "Sb", "Ga", "Sb", "As", "Ga", "As", "Ga", "As", "Ga", "As", "Ga", "Ga", "Sb", "Ga", "Sb", "Ga", "Sb", "Ga", "Sb", "As", "As", "As", "As", "Ga", "Ga", "Ga", "Ga", "Ga", "Ga", "Ga", "Ga", "Sb", "Sb", "Sb", "Sb", "Ga", "As", "As", "As", "As", "Ga", "Ga", "Yb", "Ga", "Ga", "Yb", "Ga", "Ga", "Ga", "Sb", "Sb", "Sb", "Sb", "Yb", "Yb", "Yb", "Yb", "Yb", "Yb", "Si", "Si", "Si", "Si", "Si", "Si", "Si", "Si", "Si", "Si", "Yb", "Yb", "Yb", "Yb", "Yb", "Yb", "Si", "Si", "Si", "Si", "Si", "Si", "Si", "Si", "Si", "Si", "Yb", "Yb", "Yb", "Yb", "Yb", "Yb", "Si", "Si", "Si", "Si", "Si", "Si", "Si", "Si", "Si", "Si", "Yb", "Yb", "Yb", "Yb", "Yb", "Yb"], "cartesian_positions_angstrom": [[2.183, 6.806, -17.887], [6.352, 6.817, -15.678], [2.142, 10.689, -15.415], [6.371, 2.851, -15.457], [6.378, 10.844, -15.327], [2.18, 2.742, -15.357], [2.183, 6.929, -15.542], [6.356, 8.752, -14.312], [2.16, 4.857, -14.369], [6.368, 4.857, -14.269], [6.311, 0.898, -13.067], [8.439, 6.768, -13.376], [4.258, 6.722, -13.343], [4.088, 10.541, -13.087], [4.222, 3.19, -12.873], [0.185, 10.623, -12.676], [0.151, 3.14, -12.787], [2.196, 8.427, -11.908], [6.316, 8.258, -11.725], [2.275, 1.117, -11.607], [4.862, 0.734, -10.694], [1.925, 6.0, -10.164], [8.162, 4.139, -9.671], [4.141, 4.323, -9.576], [0.061, 10.677, -9.403], [2.03, 2.795, -9.519], [6.026, 2.709, -9.558], [2.124, 9.337, -9.429], [4.349, 10.561, -9.235], [6.451, 9.261, -9.258], [8.271, 5.662, -7.429], [4.162, 5.725, -7.408], [0.036, 11.749, -7.242], [4.221, 11.806, -7.158], [2.063, 7.409, -7.41], [6.249, 7.36, -7.408], [2.108, 1.486, -7.269], [6.307, 1.51, -7.25], [0.0, 10.334, -5.22], [6.264, 8.96, -5.22], [0.0, 4.429, -5.22], [6.264, 3.055, -5.22], [4.176, 10.334, -5.22], [2.088, 8.96, -5.22], [4.176, 4.429, -5.22], [2.088, 3.055, -5.22], [0.0, 11.708, -3.132], [6.264, 7.381, -3.132], [0.0, 5.803, -3.132], [6.264, 1.476, -3.132], [4.176, 11.708, -3.132], [2.088, 7.381, -3.132], [4.176, 5.803, -3.132], [2.088, 1.476, -3.132], [0.0, 10.334, -1.044], [6.264, 8.96, -1.044], [0.0, 4.429, -1.044], [6.264, 3.055, -1.044], [4.176, 10.334, -1.044], [2.088, 8.96, -1.044], [4.176, 4.429, -1.044], [2.088, 3.055, -1.044], [0.0, 11.708, 1.044], [6.264, 7.381, 1.044], [0.0, 5.803, 1.044], [6.264, 1.476, 1.044], [4.176, 11.708, 1.044], [2.088, 7.381, 1.044], [4.176, 5.803, 1.044], [2.088, 1.476, 1.044], [0.0, 10.334, 3.132], [6.264, 8.96, 3.132], [0.0, 4.429, 3.132], [6.264, 3.055, 3.132], [4.176, 10.334, 3.132], [2.088, 8.96, 3.132], [4.176, 4.429, 3.132], [2.088, 3.055, 3.132], [0.0, 11.708, 5.22], [6.264, 7.381, 5.22], [0.0, 5.803, 5.22], [6.264, 1.476, 5.22], [4.176, 11.708, 5.22], [2.088, 7.381, 5.22], [4.176, 5.803, 5.22], [2.088, 1.476, 5.22], [4.165, 10.296, 7.246], [4.178, 4.431, 7.261], [-0.016, 10.298, 7.3], [0.01, 4.412, 7.248], [6.259, 3.045, 7.328], [2.12, 3.056, 7.309], [2.074, 8.925, 7.364], [6.243, 8.93, 7.368], [4.25, 11.643, 9.289], [8.416, 11.708, 9.33], [8.339, 5.914, 9.184], [4.113, 5.799, 9.313], [6.321, 1.489, 9.43], [2.13, 1.484, 9.393], [2.066, 7.491, 9.634], [6.191, 7.418, 9.57], [1.521, 2.967, 11.66], [4.035, 4.19, 11.258], [4.43, 10.415, 11.439], [8.335, 10.699, 11.56], [8.211, 4.71, 11.312], [6.32, 3.189, 11.51], [2.187, 9.702, 11.756], [3.854, 1.26, 12.416], [5.021, 8.131, 12.139], [3.154, 6.528, 12.45], [8.185, 7.721, 12.184], [0.535, 0.912, 12.941], [3.383, 4.254, 13.731], [1.043, 5.22, 13.681], [6.558, 1.918, 13.818], [2.17, 0.635, 15.049], [2.125, 8.42, 14.274], [6.245, 8.415, 14.583], [4.299, 10.432, 16.072], [-0.026, 10.461, 16.016], [4.29, 2.676, 16.174], [0.147, 2.792, 16.147], [4.206, 6.51, 16.057], [8.339, 6.625, 16.198], [6.355, 0.681, 17.316], [2.166, 4.672, 17.408], [6.326, 4.634, 17.376], [2.137, 8.578, 17.367], [6.34, 10.465, 18.524], [2.154, 10.623, 18.518], [2.169, 2.624, 18.589], [6.354, 2.639, 18.598], [6.306, 6.686, 18.544], [2.157, 6.639, 18.647], [0.057, 4.651, 19.722], [4.255, 4.642, 19.72], [0.057, 8.559, 19.708], [4.244, 8.568, 19.702], [0.089, 0.723, 19.689], [4.235, 0.72, 19.688], [2.156, 10.528, 20.888], [6.336, 10.576, 20.878], [2.158, 2.856, 21.001], [6.337, 2.798, 20.947], [2.163, 6.449, 21.016], [6.33, 6.484, 20.942], [2.148, 8.539, 22.069], [6.321, 8.546, 22.052], [2.154, 0.745, 22.053], [6.329, 0.761, 22.074], [0.038, 10.56, 23.262], [4.266, 10.563, 23.259], [0.04, 2.746, 23.254], [4.268, 2.746, 23.256], [0.031, 6.567, 23.252], [4.274, 6.564, 23.255], [2.154, 4.674, 24.357], [6.328, 4.651, 24.442], [2.159, 8.533, 24.409], [6.327, 8.681, 24.428], [2.153, 0.78, 24.406], [6.333, 0.644, 24.454], [2.153, 2.762, 25.731], [6.322, 2.679, 25.68], [2.152, 6.581, 25.712], [6.326, 6.643, 25.63], [0.069, 4.64, 26.91], [4.237, 4.638, 26.942], [0.058, 8.587, 26.786], [4.243, 8.582, 26.797], [0.05, 0.737, 26.792], [4.243, 0.741, 26.792]]}, "structure_relaxed_in_r2scan": {"lattice_angstrom": [[8.351, 0.0, 0.0], [0.0, 11.811, 0.0], [-0.047, 3.757, 43.054]], "species": ["Si", "Si", "Si", "Si", "Si", "Si", "Si", "Si", "Si", "Si", "Sb", "Yb", "Yb", "Yb", "Yb", "Yb", "Yb", "Sb", "Sb", "Sb", "Ga", "Yb", "As", "As", "As", "Ga", "Ga", "Ga", "As", "Ga", "Ga", "Ga", "Ga", "Ga", "Sb", "Sb", "Sb", "Sb", "As", "Ga", "As", "Ga", "As", "Ga", "As", "Ga", "Ga", "Sb", "Ga", "Sb", "Ga", "Sb", "Ga", "Sb", "As", "Ga", "As", "Ga", "As", "Ga", "As", "Ga", "Ga", "Sb", "Ga", "Sb", "Ga", "Sb", "Ga", "Sb", "As", "Ga", "As", "Ga", "As", "Ga", "As", "Ga", "Ga", "Sb", "Ga", "Sb", "Ga", "Sb", "Ga", "Sb", "As", "As", "As", "As", "Ga", "Ga", "Ga", "Ga", "Ga", "Ga", "Ga", "Ga", "Sb", "Sb", "Sb", "Sb", "Ga", "As", "As", "As", "As", "Ga", "Ga", "Yb", "Ga", "Ga", "Yb", "Ga", "Ga", "Ga", "Sb", "Sb", "Sb", "Sb", "Yb", "Yb", "Yb", "Yb", "Yb", "Yb", "Si", "Si", "Si", "Si", "Si", "Si", "Si", "Si", "Si", "Si", "Yb", "Yb", "Yb", "Yb", "Yb", "Yb", "Si", "Si", "Si", "Si", "Si", "Si", "Si", "Si", "Si", "Si", "Yb", "Yb", "Yb", "Yb", "Yb", "Yb", "Si", "Si", "Si", "Si", "Si", "Si", "Si", "Si", "Si", "Si", "Yb", "Yb", "Yb", "Yb", "Yb", "Yb"], "cartesian_positions_angstrom": [[2.199, 6.788, -17.654], [6.375, 6.794, -15.7], [2.178, 10.761, -15.217], [6.395, 2.818, -15.324], [6.396, 10.837, -15.2], [2.199, 2.689, -15.157], [2.204, 6.925, -15.342], [6.356, 8.708, -14.255], [2.186, 4.843, -14.147], [6.374, 4.858, -14.193], [6.328, 0.832, -13.006], [8.4, 6.737, -13.34], [4.325, 6.699, -13.295], [4.144, 10.478, -12.987], [4.284, 3.139, -12.893], [0.201, 10.566, -12.664], [0.119, 3.115, -12.841], [2.201, 8.364, -11.928], [6.348, 8.22, -11.696], [2.251, 1.14, -11.683], [4.805, 0.744, -10.717], [1.917, 5.996, -10.138], [8.175, 4.157, -9.742], [4.113, 4.374, -9.598], [0.062, 10.681, -9.43], [2.022, 2.803, -9.574], [5.988, 2.74, -9.6], [2.109, 9.299, -9.457], [4.318, 10.554, -9.248], [6.438, 9.275, -9.26], [8.277, 5.666, -7.443], [4.149, 5.726, -7.412], [0.036, 11.751, -7.255], [4.215, 11.814, -7.166], [2.058, 7.403, -7.419], [6.242, 7.353, -7.423], [2.1, 1.51, -7.295], [6.309, 1.526, -7.28], [0.0, 10.334, -5.22], [6.264, 8.96, -5.22], [0.0, 4.429, -5.22], [6.264, 3.055, -5.22], [4.176, 10.334, -5.22], [2.088, 8.96, -5.22], [4.176, 4.429, -5.22], [2.088, 3.055, -5.22], [0.0, 11.708, -3.132], [6.264, 7.381, -3.132], [0.0, 5.803, -3.132], [6.264, 1.476, -3.132], [4.176, 11.708, -3.132], [2.088, 7.381, -3.132], [4.176, 5.803, -3.132], [2.088, 1.476, -3.132], [0.0, 10.334, -1.044], [6.264, 8.96, -1.044], [0.0, 4.429, -1.044], [6.264, 3.055, -1.044], [4.176, 10.334, -1.044], [2.088, 8.96, -1.044], [4.176, 4.429, -1.044], [2.088, 3.055, -1.044], [0.0, 11.708, 1.044], [6.264, 7.381, 1.044], [0.0, 5.803, 1.044], [6.264, 1.476, 1.044], [4.176, 11.708, 1.044], [2.088, 7.381, 1.044], [4.176, 5.803, 1.044], [2.088, 1.476, 1.044], [0.0, 10.334, 3.132], [6.264, 8.96, 3.132], [0.0, 4.429, 3.132], [6.264, 3.055, 3.132], [4.176, 10.334, 3.132], [2.088, 8.96, 3.132], [4.176, 4.429, 3.132], [2.088, 3.055, 3.132], [0.0, 11.708, 5.22], [6.264, 7.381, 5.22], [0.0, 5.803, 5.22], [6.264, 1.476, 5.22], [4.176, 11.708, 5.22], [2.088, 7.381, 5.22], [4.176, 5.803, 5.22], [2.088, 1.476, 5.22], [4.173, 10.31, 7.273], [4.185, 4.434, 7.268], [-0.009, 10.31, 7.31], [0.008, 4.415, 7.265], [6.262, 3.036, 7.35], [2.122, 3.058, 7.322], [2.078, 8.934, 7.377], [6.25, 8.927, 7.392], [4.277, 11.642, 9.349], [8.428, 11.694, 9.376], [8.326, 5.899, 9.238], [4.126, 5.798, 9.336], [6.341, 1.496, 9.475], [2.158, 1.476, 9.412], [2.063, 7.487, 9.632], [6.202, 7.435, 9.622], [1.541, 2.957, 11.635], [4.023, 4.214, 11.32], [4.382, 10.468, 11.55], [8.314, 10.658, 11.625], [8.219, 4.726, 11.392], [6.313, 3.182, 11.587], [2.167, 9.607, 11.738], [3.832, 1.319, 12.509], [5.055, 8.153, 12.218], [3.162, 6.532, 12.553], [8.181, 7.722, 12.272], [0.549, 0.911, 13.001], [3.366, 4.215, 13.843], [1.009, 5.292, 13.842], [6.53, 1.887, 13.922], [2.189, 0.643, 15.14], [2.058, 8.306, 14.454], [6.26, 8.421, 14.695], [4.288, 10.405, 16.163], [0.001, 10.458, 16.112], [4.314, 2.667, 16.268], [0.117, 2.785, 16.221], [4.217, 6.549, 16.203], [8.323, 6.649, 16.335], [6.351, 0.651, 17.309], [2.164, 4.656, 17.346], [6.327, 4.646, 17.339], [2.13, 8.587, 17.402], [6.336, 10.426, 18.497], [2.152, 10.672, 18.499], [2.171, 2.613, 18.582], [6.353, 2.64, 18.586], [6.302, 6.691, 18.559], [2.146, 6.607, 18.656], [0.05, 4.639, 19.616], [4.262, 4.635, 19.617], [0.077, 8.55, 19.718], [4.219, 8.556, 19.709], [0.057, 0.731, 19.7], [4.267, 0.728, 19.695], [2.155, 10.532, 20.833], [6.334, 10.566, 20.83], [2.16, 2.943, 20.99], [6.334, 2.86, 20.942], [2.158, 6.306, 21.029], [6.325, 6.436, 20.932], [2.153, 8.493, 21.975], [6.322, 8.541, 22.002], [2.156, 0.782, 21.955], [6.329, 0.762, 22.025], [0.072, 10.564, 23.13], [4.232, 10.564, 23.125], [0.026, 2.664, 23.208], [4.282, 2.668, 23.207], [0.021, 6.628, 23.188], [4.284, 6.627, 23.194], [2.149, 4.662, 24.075], [6.328, 4.644, 24.215], [2.156, 8.526, 24.282], [6.33, 8.787, 24.375], [2.153, 0.778, 24.284], [6.327, 0.553, 24.398], [2.161, 2.785, 25.545], [6.33, 2.672, 25.52], [2.156, 6.543, 25.528], [6.333, 6.662, 25.428], [0.063, 4.644, 26.624], [4.261, 4.646, 26.673], [0.12, 8.528, 26.625], [4.188, 8.521, 26.633], [0.097, 0.783, 26.607], [4.205, 0.777, 26.594]]}}], "notes_on_the_results": {"notes": ["the relaxation of cell 1 stopped before it had settled, so those values aren't a fully relaxed interface's", "at electron barriers under 0.19 eV the Fermi level is inside r²SCAN's own conduction band, whose electrons may hold the barrier up", "in its cell the two crystals have mixed, so the interface isn't abrupt: the barrier there is that of the mixed layer found, and not of the contact's own crystal and face, and the interface energy includes the heat of that reaction, as far as this thin cell and short search let it go", "the search could add or remove atoms at the chemical potentials given, as if from a reservoir, and the interface energy includes what that gained; had the two crystals been their only source, with pure elements left over or the alloy's proportions shifted, the same cells would give 0.67 J/m², or less if those elements reacted in turn", "the learned potential has this contact's own cell up to 6% from r²SCAN's, so its choice of cells is less sure"]}, "run_times": ["structure search with the learned potential PET-MAD (174 atoms): 793 s on 16 vCPUs (AMD EPYC).", "r²SCAN relaxation in our DFT code (174 atoms): 5,843 s on 16 vCPUs (AMD EPYC).", "r²SCAN single point in our DFT code (174 atoms): 766 s on 60 vCPUs (Intel Xeon).", "r²SCAN relaxation of the bulk contact, strained and unstrained, in our DFT code (8 atoms): 386 s on 4 vCPUs (Intel Xeon)."]}